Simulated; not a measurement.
{"formula": "ThFePN", "space_group": "P4/nmm", "property": "relaxed structure and formation energy", "method": {"name": "r²SCAN", "program": "our DFT code", "known_error": "On magnetic metals in our tests, it missed measured formation enthalpies by 0.08 eV per atom and volumes by 2% on average. Its competing phases and elements may have used any of our builds. Put on one zero, their energies agreed within 0.13 meV per atom in nine of ten, but about one magnetic run in fifty ended in another state."}, "notes": ["A learned potential took the relaxation's first steps, and DFT finished it. No distortion of lower symmetry was looked for, except any that an order of spins or orbitals brings, so the crystal may be unstable against one.", "The values with spin–orbit coupling rest on a further run, with no atom moved and the spins started along c. All the others leave it out. In our tests on ThN and ThTe, the coupling raised the formation energy by 0.01 eV per atom in our DFT code, but by 0.06 and 0.03 in VASP.", "The hull is built from a list of measured and predicted phases of these elements, in the same method. Most of those were relaxed by a learned potential and then loosely by DFT, which in a few left the potential's cell as it was.", "In our tests the cohesive energies of 22 transition metals missed by 0.4 eV per atom on average, and a compound carries its elements' errors in proportion.", "In our tests the cohesive energies of Th to Cm missed by up to 1 eV per atom.", "Our list of phases has no other structure of this formula, so none was compared.", "Thorium has no stable isotope, so this crystal is radioactive.", "In square sheets of Fe in tetrahedra, r²SCAN gives moments that are too large, and often a gap. Real crystals with such sheets are mostly metals, with smaller moments or, as in FeSe and LiFeAs, no magnetic order.", "r²SCAN can give a metal moments that are too large, or that the real one lacks, and can choose the wrong order."], "caution": "Some of these results are doubtful; see the notes after them.", "values": {"formation_energy_eV_per_atom": -1.322, "energy_above_hull_meV_per_atom": 0, "cohesive_energy_eV_per_atom": 6.02, "band_gap_eV": 0.0, "states_at_fermi_level_per_eV_per_atom": 0.04, "unenhanced_sommerfeld_coefficient_mJ_per_K2_per_mol_of_atoms": 0.09, "density_g_per_cm3": 8.11, "volume_Å3_per_atom": 17.05, "magnetic_order": "antiferromagnetic", "kind_of_order_is_decided_in_this_method": true, "net_moment_μB_per_formula_unit": 0.0, "formation_energy_with_spin_orbit_eV_per_atom": -1.32, "band_gap_with_spin_orbit_eV": 0.0, "states_at_fermi_level_with_spin_orbit_per_eV_per_atom": 0.04, "dimensions_of_bonding": 3, "is_polar": false, "nearest_neighbours_Å": {"Th–N": 2.32, "Fe–P": 2.33}, "neighbours": {"Th": "4 N at 2.32 Å, 4 Fe at 3.67 Å and 8 Th (4 at 3.69 and 4 at 4.00 Å)", "Fe": "4 P at 2.33 Å and 4 Fe at 2.83 Å [FeP₄ tetrahedron, angles 105 to 118°]", "P": "4 Fe at 2.33 Å", "N": "4 Th at 2.32 Å"}, "lowest_mixture_of_other_formulas": [{"formula": "Th3P2N2", "space_group": "R-3m", "share_of_atoms": 0.5, "formation_energy_eV_per_atom": -1.853, "structure_is_from": "our own calculations"}, {"formula": "Fe3P", "space_group": "I-4", "share_of_atoms": 0.286, "formation_energy_eV_per_atom": -0.264, "structure_is_from": "the Materials Project"}, {"formula": "ThPN3", "space_group": "Cmcm", "share_of_atoms": 0.179, "formation_energy_eV_per_atom": -1.52, "structure_is_by_analogy": true}, {"formula": "Fe", "share_of_atoms": 0.036}], "energy_above_that_mixture_meV_per_atom": -48}, "structure": {"origin_choice": 2, "cell": {"a": 4.002, "c": 8.516}, "sites": [["Th", "2c", 0.25, 0.25, 0.3613], ["Fe", "2a", 0.75, 0.25, 0], ["P", "2c", 0.25, 0.25, 0.8601], ["N", "2b", 0.75, 0.25, 0.5]], "relaxed_in": "r²SCAN", "before_relaxation": {"source": "a calculated one from the Alexandria database", "space_group": "P4/nmm", "origin_choice": 2, "cell": {"a": 3.952, "c": 8.312}, "sites": [["Th", "2c", 0.25, 0.25, 0.3546], ["Fe", "2a", 0.75, 0.25, 0], ["P", "2c", 0.25, 0.25, 0.874], ["N", "2b", 0.75, 0.25, 0.5]]}}, "notes_on_the_results": {"notes": ["The states at the Fermi level are averaged over about 0.1 eV. Its bands overlap so little that this average may be what gives it most of them, so they and the Sommerfeld coefficient are only rough.", "Through its 4 N, Th shares edges with 4 Th, and corners with 4 Th (Th–N–Th 119°). Through its 4 P, Fe shares edges with 4 Fe, and corners with 4 Fe (Fe–P–Fe 118°).", "The formation energy is relative to fcc Th, ferromagnetic bcc Fe, black P (measured enthalpies usually start from red P or else from white P, which lies higher) and N₂ molecules.", "In its magnetic order, a distortion strains the crystal by up to 0.7%, which is averaged out in the structure that is given.", "It has no gap, as the valence and conduction bands overlap, by at least 0.09 eV.", "With spin–orbit coupling it has no gap, as the valence and conduction bands overlap by at least 0.09 eV. Without it there is none, as they overlap by at least 0.09 eV. The two overlaps come from different k-points, so a change in them needn't all be the coupling's."]}, "run_times": {"relaxation_and_ground_state": ["The learned potential PET-OMat, first guess at the structure, which DFT may not use (8 atoms): 14 s on 4 vCPUs (AMD EPYC).", "Our DFT code, r²SCAN single point, 20 runs (8 atoms): from 10 s (64 k-points, spin-polarised) to 49 s (648 k-points, spin-polarised) on 4 vCPUs (Intel Xeon), summing to 6.8 min.", "Our DFT code, r²SCAN single point, 19 runs (spin-polarised): from 10 s (16 atoms, 196 k-points, light settings) to 44 s (16 atoms, 432 k-points) on 16 vCPUs (Intel Xeon), summing to 7.3 min.", "Our DFT code, r²SCAN relaxation, 9 runs (spin-polarised): from 12 s (8 atoms, 294 k-points, 2 steps) to 79 s (16 atoms, 150 k-points, 7 steps) on 16 vCPUs (Intel Xeon), summing to 3.8 min.", "Our DFT code, r²SCAN single point (16 atoms, 196 k-points, spin-polarised, light settings): 15 s on 16 vCPUs (Intel Xeon).", "Our DFT code, r²SCAN single point with band energies, 2 runs (16 atoms, 432 k-points, spin-polarised): 41 s (bands at 17 k-points) and 62 s (bands at 143 k-points) on 16 vCPUs (Intel Xeon).", "Our DFT code, r²SCAN single point with density of states (16 atoms, 64 k-points, 512-point k-mesh for the density of states, spin-polarised): 20 s on 16 vCPUs (Intel Xeon).", "Our DFT code, r²SCAN+SOC single point with density of states (16 atoms, 64 k-points, 512-point k-mesh for the density of states): 60 s on 16 vCPUs (AMD EPYC).", "Our DFT code, r²SCAN+SOC single point with band energies (16 atoms, 64 k-points, bands at 11 k-points): 41 s on 16 vCPUs (Intel Xeon).", "Together these used 4.5 vCPU-hours."]}}